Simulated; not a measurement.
{"formula": "LiAlSiO4·H2O", "space_group": "Pna2_1", "property": "orbital make-up of the electronic states", "method": {"name": "r²SCAN, with Löwdin's projections of the states", "program": "our DFT code", "known_error": "In our tests on 61 crystals, our DFT code and VASP agreed within 0.05 eV on a centre and 1 point on a share nine times in ten, but another choice of orbitals often changes a share by 10 to 60% of itself, and typically moves a centre by 0.1 eV, or by 0.3 for an early metal's d and 0.7 for a metal's p."}, "notes": ["Our DFT code projects the states on free atoms' orbitals, made orthogonal by Löwdin's method, and our own script averages over energy, so counts and shares are approximate.", "A shell's centre is the mean energy of the middle 80% of its filled states, over all its element's atoms, and its marks are the means around their 10% and 90% points. Its count includes its share of the bonds, so a formally empty shell has one too.", "What a shell has below the lowest energy that is counted, as in the 2s bands of N, O and F, is left out, so its count can be short.", "Energies are from the valence-band top, and states are counted down to −12 eV. A shell may have gaps between its marks, so its centre is a mean and needn't be a level. Weight in a distant band can pull a mark far out, and the centre too.", "The shares of the highest filled and the lowest empty state are means over any states that are degenerate with them. Those within 0.3 eV can differ, since a flatter band nearby can outweigh that state.", "The remaining notes are on the crystal's structure and ground state.", "The gap in r²SCAN is typically 20 to 30% too narrow, by our tests."], "caution": "Some of these results are doubtful; see the notes after them.", "structure": {"cell": {"a": 10.465, "b": 8.122, "c": 4.962}, "sites": [["Li", "4a", 0.1907, 0.1857, 0], ["Al", "4a", 0.1549, 0.5852, 0.0061], ["H", "4a", -0.019, 0.0471, 0.123], ["H", "4a", 0.0255, 0.8307, 0.3732], ["Si", "4a", 0.1441, 0.3751, 0.5072], ["O", "4a", 0.0042, 0.6662, 0.069], ["O", "4a", 0.0233, 0.0816, 0.9578], ["O", "4a", 0.1724, 0.3989, 0.1866], ["O", "4a", 0.184, 0.5447, 0.6639], ["O", "4a", 0.2305, 0.2245, 0.6222]], "relaxed_in": "r²SCAN", "starting_structure": "a measured one from the Crystallography Open Database"}, "values": {"filled_shells": {"Al 3p": {"electrons_per_atom": 0.7, "centre_eV": -3.4, "lower_mark_eV": -5.4, "upper_mark_eV": -1.3}, "H 1s": {"electrons_per_atom": 0.4, "centre_eV": -6.68, "lower_mark_eV": -7.5, "upper_mark_eV": -3.4}, "Si 3p": {"electrons_per_atom": 0.9, "centre_eV": -3.89, "lower_mark_eV": -5.1, "upper_mark_eV": -1.9}, "O 2p": {"electrons_per_atom": 5.2, "centre_eV": -2.49, "lower_mark_eV": -5.9, "upper_mark_eV": -0.6}}, "shares_within_0.3_eV_of_the_valence_band_top_percent": {"O 2p": 98, "the rest": 1}, "shares_within_0.3_eV_of_the_conduction_band_bottom_percent": {"H 1s": 12, "O 2p": 3, "Al 3p": 1, "the rest": 83}, "shares_of_the_highest_filled_state_percent": {"O 2p": 99, "the rest": 1}, "shares_of_the_lowest_empty_state_percent": {"H 1s": 12, "O 2p": 1, "the rest": 86}}, "ground_state": {"method": "r²SCAN", "program": "our DFT code", "energy_above_hull_meV_per_atom": 5, "magnetic_order": "none"}, "notes_on_the_results": {"notes": ["The rest of the states lies in shells that aren't named, such as most elements' outer s, or in no orbital, as between the atoms. At the conduction-band bottom it is so large that the named shells are a poor description. Most metals' empty p shells aren't projected on, so their neighbours' counts and shares take in part of that weight."]}, "run_times": {"this_property": ["Our DFT code, r²SCAN single point with density of states (40 atoms, 45 k-points, 462-point k-mesh for the density of states): 79 s on 16 vCPUs (AMD EPYC)."]}}